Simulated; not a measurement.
{"formula": "Y2Rh3ZnSi4", "space_group": "P-4m2", "property": "relaxed structure and formation energy", "method": {"name": "r²SCAN", "program": "dft", "known_error": "On alloys and other crystals with few anions or none in our tests, it missed measured formation enthalpies by 0.05 eV per atom and volumes by 1.5% on average. Its competing phases and elements may have used any of our builds. Put on one zero, their energies agreed within 0.13 meV per atom in nine of ten, but about one magnetic run in fifty ended in another state."}, "notes": ["A learned potential took the relaxation's first steps, and DFT finished it. No distortion of lower symmetry was looked for, except any that an order of spins or orbitals brings, so the crystal may be unstable against one.", "The hull is built from a list of measured and predicted phases of these elements, in the same method. Most of those were relaxed by a learned potential and then loosely by DFT, which in a few left the potential's cell as it was.", "In our tests the cohesive energies of 22 transition metals missed by 0.4 eV per atom on average, and a compound carries its elements' errors in proportion.", "The states at the Fermi level are averaged over about 0.1 eV.", "A label such as Rh1 counts that element's sites, in the structure's order.", "The formation energy is relative to hcp Y (ferromagnetic in r²SCAN, unlike the real metal; the moments lower that metal by about 40 meV per Y atom), fcc Rh, hcp Zn and diamond Si.", "Our list of phases has no other structure of this formula, so none was compared."], "values": {"formation_energy_eV_per_atom": -0.945, "energy_above_hull_meV_per_atom": 73, "cohesive_energy_eV_per_atom": 5.42, "band_gap_eV": 0.0, "states_at_fermi_level_per_eV_per_atom": 0.47, "unenhanced_sommerfeld_coefficient_mJ_per_K2_per_mol_of_atoms": 1.12, "density_g_per_cm3": 6.64, "volume_Å3_per_atom": 16.6, "magnetic_order": "none", "dimensions_of_bonding": 3, "is_polar": false, "nearest_neighbours_Å": {"Rh–Si": 2.35, "Zn–Si": 2.48, "Y–Si": 3.09}, "neighbours": {"Y": "8 Si (4 at 3.09 and 4 at 3.19 Å), 6 Rh (4 at 3.13 and 2 at 3.26 Å) and 2 Zn at 3.26 Å", "Rh1": "4 Si at 2.48 Å, 4 Zn at 2.88 Å and 4 Y at 3.26 Å", "Rh2": "5 Si (1 at 2.35 and 4 at 2.38 Å) and 4 Y at 3.13 Å", "Zn": "4 Si at 2.48 Å, 4 Rh at 2.88 Å and 4 Y at 3.26 Å", "Si1 and Si2": "4 Rh at 2.38 Å, 4 Si at 2.88 Å and 4 Y at 3.19 Å", "Si3": "3 Rh (1 at 2.35 and 2 at 2.48 Å), 2 Zn at 2.48 Å and 4 Y at 3.09 Å"}, "shortest_distances_of_other_pairs_Å": {"Rh–Rh": 3.8}, "lowest_mixture_of_other_formulas": [{"formula": "YRh2Si2", "space_group": "I4/mmm", "share_of_atoms": 0.454, "formation_energy_eV_per_atom": -1.194, "structure_is_from": "the Materials Project"}, {"formula": "Y2Rh3Si5", "space_group": "C2/c", "share_of_atoms": 0.395, "formation_energy_eV_per_atom": -1.026, "structure_is_from": "the Materials Project"}, {"formula": "Y2Zn17", "space_group": "R-3m", "share_of_atoms": 0.088, "formation_energy_eV_per_atom": -0.283, "structure_is_from": "the Materials Project"}, {"formula": "YZnSi", "space_group": "P6_3/mmc", "share_of_atoms": 0.063, "formation_energy_eV_per_atom": -0.727, "structure_is_by_analogy": true}], "energy_above_that_mixture_meV_per_atom": 73}, "structure": {"cell": {"a": 4.072, "c": 10.011}, "sites": [["Y", "2g", 0, 0.5, 0.2542], ["Rh", "1a", 0, 0, 0], ["Rh", "2g", 0, 0.5, 0.6238], ["Zn", "1b", 0.5, 0.5, 0], ["Si", "1c", 0.5, 0.5, 0.5], ["Si", "1d", 0, 0, 0.5], ["Si", "2g", 0, 0.5, 0.8591]], "relaxed_in": "r²SCAN", "before_relaxation": {"source": "a calculated one from the Alexandria database", "space_group": "P-4m2", "cell": {"a": 4.102, "c": 10.042}, "sites": [["Y", "2g", 0, 0.5, 0.2557], ["Rh", "1a", 0, 0, 0], ["Rh", "2g", 0, 0.5, 0.6239], ["Zn", "1b", 0.5, 0.5, 0], ["Si", "1c", 0.5, 0.5, 0.5], ["Si", "1d", 0, 0, 0.5], ["Si", "2g", 0, 0.5, 0.8596]]}}, "notes_on_the_results": {"notes": ["No lower state came from starting with parallel or opposed spins."]}, "run_times": {"relaxation_and_ground_state": ["The learned potential PET-MAD, first guess at the structure, which DFT may not use (10 atoms): 12 s on 4 vCPUs (Intel Xeon).", "r²SCAN single point, 10 runs: from 6 s (10 atoms, 200 k-points, light settings) to 28 s (20 atoms, 98 k-points, spin-polarised, light settings) on 4 vCPUs (AMD EPYC), summing to 2.6 min.", "r²SCAN single point (20 atoms, 128 k-points, spin-polarised, light settings): 20 s on 16 vCPUs (AMD EPYC).", "r²SCAN relaxation (10 atoms, 256 k-points, 5 steps): 9 s on 16 vCPUs (AMD EPYC).", "r²SCAN single point with band energies (10 atoms, 256 k-points, bands at 148 k-points): 12 s on 16 vCPUs (AMD EPYC).", "Together these used 22 vCPU-minutes."]}}